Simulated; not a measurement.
{"formula": "Hf2N2Se", "space_group": "P-3m1", "property": "relaxed structure and formation energy", "method": {"name": "r²SCAN", "program": "dft", "known_error": "On compounds other than oxides and halides in our tests, it missed measured formation enthalpies by 0.06 eV per atom and volumes by 1.6% on average. Its competing phases and elements may have used one too. Put on one zero, their energies agreed within 0.13 meV per atom in nine of ten, but about one magnetic run in fifty ended in another state."}, "notes": ["A learned potential took the relaxation's first steps, and DFT finished it. No distortion of lower symmetry was looked for, except any that an order of spins or orbitals brings, so the crystal may be unstable against one.", "The values with spin–orbit coupling rest on a further run, with no atom moved. All the others leave it out.", "The hull is built from a list of measured and predicted phases of these elements, in the same method. Most of those were relaxed by a learned potential and then loosely by DFT, which in a few left the potential's cell as it was.", "In our tests the cohesive energies of 22 transition metals missed by 0.4 eV per atom on average, and a compound carries its elements' errors in proportion.", "The formation energy is relative to hcp Hf, N₂ molecules and trigonal Se.", "The relaxed crystal is itself among the listed phases, one from the Materials Project."], "values": {"formation_energy_eV_per_atom": -1.881, "energy_above_hull_meV_per_atom": 14, "cohesive_energy_eV_per_atom": 6.85, "band_gap_eV": 0.94, "gap_is_direct": false, "least_direct_gap_eV": 2.2, "density_g_per_cm3": 10.29, "volume_Å3_per_atom": 14.97, "magnetic_order": "none", "formation_energy_with_spin_orbit_eV_per_atom": -1.875, "band_gap_with_spin_orbit_eV": 0.86, "least_direct_gap_with_spin_orbit_eV": 2.2, "dimensions_of_bonding": 3, "is_polar": false, "nearest_neighbours_Å": {"Hf–N": 2.13, "Hf–Se": 2.9}, "neighbours": {"Hf": "4 N (3 at 2.13 and 1 at 2.16 Å) and 3 Se at 2.90 Å", "N": "4 Hf (3 at 2.13 and 1 at 2.16 Å)", "Se": "6 Hf at 2.90 Å"}, "shortest_distances_of_other_pairs_Å": {"Hf–Hf": 3.32}, "lowest_mixture_of_other_formulas": [{"formula": "Hf3N4", "space_group": "Pnma", "share_of_atoms": 0.7, "formation_energy_eV_per_atom": -1.873, "structure_is_from": "the Materials Project"}, {"formula": "HfSe2", "space_group": "P-3m1", "share_of_atoms": 0.3, "formation_energy_eV_per_atom": -1.554, "structure_is_from": "the Materials Project"}], "energy_above_that_mixture_meV_per_atom": -103}, "structure": {"cell": {"a": 3.611, "c": 6.631}, "sites": [["Hf", "2d", "1/3", "2/3", 0.3049], ["N", "2d", "1/3", "2/3", 0.6308], ["Se", "1a", 0, 0, 0]], "relaxed_in": "r²SCAN", "before_relaxation": {"source": "a calculated one from the Materials Project", "space_group": "P-3m1", "cell": {"a": 3.602, "c": 6.615}, "sites": [["Hf", "2d", "1/3", "2/3", 0.3052], ["N", "2d", "1/3", "2/3", 0.6308], ["Se", "1a", 0, 0, 0]]}}, "notes_on_the_results": {"notes": ["Through its 4 N and 3 Se, Hf shares edges with 12 Hf, and corners with 3 Hf.", "The crystal lies 14 meV per atom above another structure of this formula, one built by analogy with a form of Zr₂N₂Se, in space group P6_3/mmc. That structure has a formation energy of −1.895 eV per atom and 14.9 Å³ per atom, and is listed with 10 atoms in its primitive cell. On its own mesh of k-points, that structure's gap is 1.1 eV in r²SCAN.", "No moments survive from a start with parallel spins.", "The band gap is indirect, from Γ to K. The least direct gap lies at K.", "At its size, the gap in r²SCAN is typically 20 to 40% too narrow, by our tests, and can be under half the real one."]}, "run_times": {"relaxation_and_ground_state": ["r²SCAN single point, 3 runs (5 atoms): from 4 s (196 k-points, spin-polarised) to 7 s (576 k-points) on 4 vCPUs, summing to 15 s.", "r²SCAN relaxation (5 atoms, 196 k-points, 6 steps): 11 s on 4 vCPUs (Intel Xeon Platinum 8259CL).", "r²SCAN single point with band energies, 2 runs (5 atoms, 375 k-points): 9 s (bands at 209 k-points) and 14 s (bands at 8 k-points) on 4 vCPUs.", "r²SCAN+SOC single point with band energies (5 atoms, 196 k-points, bands at 10 k-points): 11 s on 4 vCPUs (Intel Xeon Platinum 8375C).", "Together these used 4.0 vCPU-minutes."]}}